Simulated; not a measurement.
{"formula": "Fe4NiRh5", "space_group": "P4/mmm", "property": "magnetic ground state among collinear orders", "method": {"name": "r²SCAN", "program": "dft", "known_error": "On metals of V to Ni other than oxides and halides in our tests, it told rightly whether a magnet has a net moment or is an antiferromagnet in 82 of 96, made strong magnets' net moments 14% too large on average, and gave moments to 13 of 22 that have no magnetic order. Its competing phases and elements may have used any of our builds. Put on one zero, their energies agreed within 0.13 meV per atom in nine of ten, but about one magnetic run in fifty ended in another state."}, "notes": ["The moments are spins alone, and a site's is that within a sphere whose radius is about 0.4 of its atom's shortest bond.", "A label such as Fe1 counts that element's sites, in the structure's order.", "Moments that are too large can reverse the polarisation's sign, as they do in iron.", "r²SCAN puts the magnetic metals Cr, Fe and Co too low in energy beside many of their compounds, so one that has been made can seem unstable, most of all where that element is among its competing phases.", "In our tests r²SCAN made most magnetic metals' net moments too large, a few by over half. A weak moment can be several times too large, and even a large one may not be real."], "caution": "Some of these results are doubtful; see the notes after them.", "values": {"magnetic_order": "ferromagnetic", "kind_of_order_is_decided_in_this_method": true, "net_moment_μB_per_formula_unit": 19.51, "magnetisation_T": 1.72, "site_moments_μB": {"Fe1": 3.39, "Fe2": 3.46, "Ni": 1.08, "Rh1": 1.11, "Rh2": 0.99, "Rh3": 1.1}, "spin_polarisation_at_fermi_level_percent": -66, "list_of_orders": [{"order": "parallel spins", "energy_meV_per_magnetic_atom": 0}, {"order": "parallel spins on Fe1 and Fe2 with Ni opposed", "energy_meV_per_magnetic_atom": 16.6}, {"order": "spins opposed in none of the Fe1–Fe2 pairs at 3.01 Å, none of the Fe2–Fe2 pairs at 3.01 Å and all of the Fe1–Fe1 pairs at 5.62 Å", "energy_meV_per_magnetic_atom": 33}, {"order": "spins opposed in all of the Fe1–Fe2 pairs at 3.01 Å, all of the Fe2–Fe2 pairs at 3.01 Å and none of the Fe1–Fe1 pairs at 5.62 Å", "energy_meV_per_magnetic_atom": 88}]}, "structure": {"cell": {"a": 2.999, "c": 14.734}, "sites": [["Fe", "2g", 0, 0, 0.1926], ["Fe", "2g", 0, 0, 0.3976], ["Ni", "1a", 0, 0, 0], ["Rh", "1d", 0.5, 0.5, 0.5], ["Rh", "2h", 0.5, 0.5, 0.0994], ["Rh", "2h", 0.5, 0.5, 0.2981]], "relaxed_in": "r²SCAN", "starting_structure": "a calculated one from the Alexandria database"}, "ground_state": {"method": "r²SCAN", "program": "dft", "energy_above_hull_meV_per_atom": 11}, "notes_on_the_results": {"notes": ["By their coarse meshes of k-points, the list's energies can be several meV off.", "The polarisation is averaged over about 0.1 eV, and is negative since it favours the minority spin.", "This is the lowest state found from 27 collinear starts. The list's distances and energies, per Fe or Ni atom, are from rougher runs with fewer k-points, on the structure relaxed from parallel spins. With the two compared states relaxed and with the full k-points, the best other state lies 36 meV per Fe or Ni atom higher. The list leaves out further states, from +43 up.", "The ground state leaves out spin–orbit coupling, which is strong on Rh, and can change or remove the moments, and with them the order and any gap."]}}